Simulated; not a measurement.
{"formula": "Fe3SnGe", "space_group": "R-3m", "property": "relaxed structure and formation energy", "method": {"name": "r²SCAN", "program": "dft", "known_error": "On magnetic metals in our tests, it missed measured formation enthalpies by 0.08 eV per atom and volumes by 2% on average. Its competing phases and elements may have used one too. Put on one zero, their energies agreed within 0.13 meV per atom in nine of ten, but about one magnetic run in fifty ended in another state."}, "notes": ["A learned potential took the relaxation's first steps, and DFT finished it. No distortion of lower symmetry was looked for, except any that an order of spins or orbitals brings, so the crystal may be unstable against one.", "The values with spin–orbit coupling rest on a further run, with no atom moved and the spins started along c. All the others leave it out.", "The hull is built from a list of measured and predicted phases of these elements, in the same method. Most of those were relaxed by a learned potential and then loosely by DFT, which in a few left the potential's cell as it was.", "In our tests the cohesive energies of 22 transition metals missed by 0.4 eV per atom on average, and a compound carries its elements' errors in proportion.", "The states at the Fermi level are averaged over about 0.1 eV.", "Our list of phases has no other structure of this formula, so none was compared.", "r²SCAN puts the magnetic metals Cr, Fe and Co too low in energy beside many of their compounds, so one that has been made can seem unstable, most of all where that element is among its competing phases. In our tests, the formation energies of CoSb, Co₂P, Zr₂Co, HfCo₂, FeGe, FeSi and Cr₃Si lay about 0.1 to 0.2 eV per atom above measured ones, but those of Pt's alloys with Cr or Fe (CrPt₃, FePt, FePt₃ and Fe₃Pt) lay about as far below. r²SCAN puts grey tin, the reference for Sn, about 0.1 eV per atom too far below white tin, the metal (against the real difference in Mehl et al., arXiv:2010.07168). So a metal's formation energy can be about 0.1 eV too high for each Sn atom, as our fit to measured intermetallics also finds, with a wide scatter. That changes its energy above the hull only where elemental Sn is a competing phase.", "r²SCAN can give a metal moments that are too large, or that the real one lacks, and can choose the wrong order."], "values": {"formation_energy_eV_per_atom": 0.006, "energy_above_hull_meV_per_atom": 66, "cohesive_energy_eV_per_atom": 4.22, "band_gap_eV": 0.0, "states_at_fermi_level_per_eV_per_atom": 0.62, "unenhanced_sommerfeld_coefficient_mJ_per_K2_per_mol_of_atoms": 1.46, "density_g_per_cm3": 7.79, "volume_Å3_per_atom": 15.29, "magnetic_order": "ferromagnetic", "kind_of_order_is_decided_in_this_method": true, "net_moment_μB_per_formula_unit": 7.13, "formation_energy_with_spin_orbit_eV_per_atom": 0.006, "band_gap_with_spin_orbit_eV": 0.0, "states_at_fermi_level_with_spin_orbit_per_eV_per_atom": 0.62, "dimensions_of_bonding": 3, "is_polar": false, "nearest_neighbours_Å": {"Fe–Fe": 2.5, "Fe–Ge": 2.55, "Fe–Sn": 2.72}, "neighbours": {"Fe": "6 Fe (2 at 2.50, 2 at 2.60 and 2 at 2.62 Å), 3 Ge (2 at 2.55 and 1 at 2.60 Å) and 2 Sn at 2.72 and 2.74 Å", "Sn": "6 Fe (3 at 2.72 and 3 at 2.74 Å) and 3 Sn at 2.95 Å", "Ge": "9 Fe (6 at 2.55 and 3 at 2.60 Å)"}, "shortest_distances_of_other_pairs_Å": {"Ge–Ge": 3.6, "Sn–Ge": 3.75}, "lowest_mixture_of_other_formulas": [{"formula": "Fe3Ge", "space_group": "Pm-3m", "share_of_atoms": 0.8, "formation_energy_eV_per_atom": -0.075, "structure_is_from": "the Materials Project"}, {"formula": "Sn", "share_of_atoms": 0.2}], "energy_above_that_mixture_meV_per_atom": 66}, "structure": {"cell": {"a": 5.101, "c": 20.355}, "sites": [["Fe", "18h", 0.1634, 0.8366, 0.4462], ["Sn", "6c", 0, 0, 0.3317], ["Ge", "6c", 0, 0, 0.116]], "relaxed_in": "r²SCAN", "before_relaxation": {"source": "a calculated one, made by putting other elements into a structure from the Materials Project or the Crystallography Open Database and relaxing it with the learned potential PET-OMat", "space_group": "R-3m", "cell": {"a": 5.099, "c": 20.095}, "sites": [["Fe", "18h", 0.1624, 0.8376, 0.4463], ["Sn", "6c", 0, 0, 0.3315], ["Ge", "6c", 0, 0, 0.1164]]}}, "notes_on_the_results": {"notes": ["The formation energy is relative to ferromagnetic bcc Fe, grey Sn and diamond Ge."]}, "run_times": {"relaxation_and_ground_state": ["The learned potential PET-OMat, first guess at the structure, which DFT may not use (10 atoms): 8 s on 4 vCPUs (Intel Xeon).", "r²SCAN single point, 6 runs (10 atoms): from 10 s (320 k-points, light settings) to 24 s (320 k-points, spin-polarised, light settings) on 4 vCPUs (AMD EPYC), summing to 1.8 min.", "r²SCAN single point, 11 runs (spin-polarised): from 6 s (20 atoms, 169 k-points, light settings) to 24 s (20 atoms, 392 k-points) on 16 vCPUs (AMD EPYC), summing to 2.4 min.", "r²SCAN relaxation, 4 runs (spin-polarised): from 14 s (10 atoms, 320 k-points, 6 steps) to 56 s (10 atoms, 320 k-points, 9 steps) on 16 vCPUs (AMD EPYC), summing to 2.2 min.", "r²SCAN single point with band energies (10 atoms, 784 k-points, bands at 165 k-points, spin-polarised): 19 s on 16 vCPUs (AMD EPYC).", "r²SCAN single point with density of states (10 atoms, 196 k-points, 1,568-point k-mesh for the density of states, spin-polarised): 13 s on 16 vCPUs (AMD EPYC).", "r²SCAN+SOC single point with density of states (10 atoms, 196 k-points, 1,568-point k-mesh for the density of states): 2.5 min on 16 vCPUs (AMD EPYC).", "Together these used 2.2 vCPU-hours."]}}